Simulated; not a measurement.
{"material": "amorphous SiO₂/largely crystalline HfO₂ with an oxide layer of 75% P and 25% Li", "family": "dipole layers between amorphous silica and largely crystalline hafnia", "design": {"dopant": "Li", "codopant": "P", "share": 75}, "added_cations_1e14_per_cm2": {"Li": 1.81, "P": 5.44}, "method": "Learned potentials made this structure. NEP89 quenched the two films, and PET-MAD relaxed them, and then, with every mass set to 25 u, melted the middle of the stack at 5000 K, held it at 3200 K for 4.5 ps, cooled it to 1400 K in 9 ps and then to 100 K, and relaxed it. r²SCAN at 500 eV (PAW, Γ point, dipole correction) then relaxed it for up to 12 steps, towards 0.12 eV/Å. Atoms tagged 0 stayed where the potentials put them, and those tagged 2 moved as one body. The undoped stacks' and crystalline oxides' values were calculated beforehand in the DFT code, with the same PAW files. A threshold shift is the vacuum step of a blank, which is the same stack with a layer of HfO₂, less this stack's. In trials with P alone, no chain of bonds joined the silica to the hafnia in 3 of 16 cells. The shift of such a cell is that of two separate faces with the oxide between them, and not of a bonded gate stack.", "check_against_measurements": "This method missed its check: for six elements, differences between mean shifts were 0.32 V off, where 0.25 was allowed and predicting no change gives 0.44. That supports a large change's direction, and not its size. The other quantities are unchecked. No measured shift was compared for Li. No measured shift was compared for P.", "limits": "There is no silicon channel, gate metal or fixed charge, and the layer was put at the interface by hand. The potentials have no explicit long-range electrostatics. PET-MAD's energies favour large dipoles more than r²SCAN's do, so it probably exaggerates differences between layers. The slab's free faces can set its gap. The melt's height is fixed by an assumed volume for each oxide, which the added thickness mostly repeats.", "note": "This is one small glass. Its step scatters from glass to glass by 0.6 to 1.2 V, depending on the layer, so only the mean of many is a prediction. A state's shares are as the DFT code divides it among the atoms, and another division would give other shares.", "zero_of_the_shifts": "The blank only adds HfO₂ to HfO₂, which should shift nothing, yet its vacuum step lies 0.26 ± 0.05 V from that of the stack with no layer, for an unknown cause. So the zero of these shifts is unsure by about that much, and those from the blank were mostly more negative than the measured ones.", "threshold_shift_of_all_cells_V": {"mean": -0.681, "standard_error": 0.123, "cells": 127, "mean_from_the_stack_with_no_layer": -0.417}, "r2SCAN": {"vacuum_step_hafnia_less_silica_eV": -0.945, "slab_gap_eV": 4.143, "highest_filled_state_shares": {"O": 0.95, "Si": 0.0, "Hf": 0.05, "P": 0.0, "Li": 0.0}, "lowest_empty_state_shares": {"O": 0.4, "Si": 0.0, "Hf": 0.59, "P": 0.01, "Li": 0.01}, "threshold_shift_V": -0.285, "largest_force_left_eV_per_angstrom": 0.118, "dopants": {"Li": {"effective_coordination_number": 2.28, "oxygen_bond_angstrom": 1.923, "share_of_its_oxygens_on_Si": 0.0, "share_of_its_oxygens_on_Hf": 0.4}, "P": {"effective_coordination_number": 3.83, "oxygen_bond_angstrom": 1.537, "share_of_its_oxygens_on_Si": 0.09, "share_of_its_oxygens_on_Hf": 0.64}}, "Si_O_Si_bridges": 47, "oxygens_on_one_Si": 2, "O_O_bonds": 0}, "structure_from_the_learned_potentials": {"cell_angstrom": [10.5, 10.5, 30.0], "elements": "O Si O O Si Si O O O O O Si O Si O Si O O Si O O O O Si Si O Si O Si O Si O O O Si Si O O Si O O O Si O Si O Si Si Si O O O Si Si O O O Si O O O O O O O Si O O O O O O O O O Hf Hf O O O O O O O O Hf O O O O O O O Hf O O O O O O Hf Hf O O O O Hf O Hf Hf O O O Hf Hf O O O O Hf O O O Hf O Hf O O O Hf Hf Hf O Hf O Hf O Hf Hf Hf Hf O O Hf O O O O O P O P P O P O O Li O Li O O O P O P O O", "tags": "100000110010011000101101101111001010101110010001001100001110001000001010212211122222122112221212211112211111122111121221112122222222221111221111111111111111111111111111", "positions_angstrom": [[8.363, 9.559, 9.801], [5.124, 1.172, 6.399], [5.323, 3.706, 8.737], [8.865, 1.651, 6.102], [7.66, 2.62, 6.621], [10.136, 1.412, 7.072], [7.356, 2.021, 12.704], [3.682, 0.518, 10.498], [8.237, 4.099, 6.368], [4.528, 6.225, 8.743], [10.293, 9.274, 11.998], [8.641, 9.618, 8.229], [7.549, 8.554, 5.377], [3.309, 1.189, 11.935], [2.812, 2.69, 11.756], [0.167, 6.698, 8.763], [8.772, 8.165, 7.527], [3.753, 8.69, 9.204], [2.91, 9.971, 9.544], [9.89, 0.076, 7.95], [0.83, 3.555, 10.204], [4.77, 1.208, 12.686], [0.75, 8.021, 7.967], [9.708, 7.785, 11.642], [0.928, 10.254, 11.387], [2.434, 0.303, 8.263], [7.228, 8.909, 10.781], [8.089, 7.892, 11.694], [2.097, 3.959, 11.11], [3.238, 4.566, 10.144], [5.025, 7.752, 8.788], [9.002, 6.321, 5.559], [6.112, 1.867, 10.464], [10.246, 2.674, 8.101], [8.873, 2.539, 12.383], [6.013, 2.256, 8.934], [9.852, 1.697, 13.451], [3.163, 4.462, 7.34], [10.366, 2.359, 9.788], [1.385, 4.892, 12.263], [6.606, 10.094, 11.685], [3.552, 1.296, 6.019], [1.809, 5.321, 7.038], [2.016, 0.328, 12.485], [9.44, 5.14, 6.587], [1.423, 5.681, 8.59], [2.34, 0.419, 6.653], [10.462, 5.148, 12.992], [8.935, 7.883, 5.918], [7.305, 10.165, 7.504], [1.716, 9.283, 10.378], [9.278, 4.105, 12.589], [4.047, 4.688, 8.732], [1.264, 8.144, 6.418], [5.156, 1.198, 8.037], [0.493, 4.634, 6.317], [6.159, 8.061, 9.918], [6.209, 1.156, 11.907], [9.038, 2.371, 10.757], [9.471, 5.82, 8.065], [0.996, 1.225, 6.247], [10.416, 8.448, 5.514], [10.094, 6.702, 12.771], [2.024, 6.709, 6.171], [6.22, 2.295, 5.909], [6.49, 9.203, 6.456], [7.465, 2.416, 8.225], [5.609, 8.139, 7.312], [10.226, 7.156, 10.233], [2.268, 9.375, 6.13], [0.505, 0.974, 10.379], [5.518, 10.246, 5.722], [4.372, 5.031, 24.573], [7.925, 6.255, 19.309], [6.857, 10.28, 22.805], [8.332, 3.28, 24.192], [6.82, 8.038, 19.392], [5.347, 6.605, 19.187], [0.74, 5.602, 17.87], [1.607, 3.277, 22.806], [4.374, 8.529, 24.569], [6.854, 3.281, 22.809], [9.579, 3.288, 22.605], [4.375, 1.53, 24.57], [3.938, 1.317, 18.72], [5.742, 5.031, 23.099], [4.332, 10.282, 22.612], [1.926, 3.199, 19.367], [5.42, 1.706, 20.96], [1.607, 6.777, 22.808], [1.932, 1.525, 24.62], [9.627, 1.532, 24.558], [6.647, 3.494, 17.483], [0.493, 5.027, 23.091], [0.455, 8.492, 20.98], [7.186, 8.531, 24.62], [1.931, 5.024, 24.621], [0.238, 1.475, 20.971], [3.033, 9.03, 20.481], [5.47, 8.516, 20.929], [10.203, 3.263, 20.263], [0.496, 8.526, 23.089], [4.328, 6.782, 22.614], [0.068, 5.152, 20.852], [10.141, 7.748, 18.528], [9.353, 10.22, 14.978], [8.538, 2.717, 17.505], [3.448, 6.168, 16.825], [4.954, 2.262, 17.318], [0.497, 1.526, 23.088], [7.187, 1.529, 24.619], [2.44, 3.372, 14.245], [4.513, 3.856, 18.71], [1.343, 10.279, 20.474], [3.8, 3.011, 20.573], [1.932, 8.528, 24.62], [1.286, 0.058, 18.552], [6.856, 6.78, 22.81], [1.609, 10.277, 22.803], [9.612, 7.051, 20.486], [2.639, 7.096, 18.848], [3.136, 5.179, 20.478], [9.625, 5.032, 24.565], [6.557, 4.744, 19.304], [9.627, 8.528, 24.56], [8.333, 6.778, 24.193], [4.327, 3.285, 22.614], [9.579, 6.781, 22.604], [7.185, 5.03, 24.623], [3.077, 3.276, 24.198], [8.333, 10.278, 24.19], [5.744, 1.529, 23.098], [9.582, 10.28, 22.604], [3.079, 10.276, 24.196], [8.204, 8.408, 20.655], [2.659, 4.949, 18.473], [2.853, 1.182, 20.938], [3.889, 7.104, 20.56], [3.079, 6.776, 24.198], [5.745, 8.53, 23.098], [4.494, 10.496, 20.416], [5.72, 4.675, 21.008], [8.306, 3.525, 19.542], [1.583, 1.726, 17.625], [8.599, 2.063, 15.578], [9.155, 4.524, 16.759], [6.088, 0.641, 16.774], [8.121, 0.794, 18.164], [10.344, 2.532, 18.311], [3.024, 7.534, 17.362], [7.868, 5.7, 14.967], [9.72, 1.164, 14.976], [0.297, 6.972, 17.432], [0.492, 1.455, 15.82], [3.09, 3.172, 15.524], [3.254, 1.682, 16.132], [9.731, 6.884, 16.236], [8.74, 8.804, 15.908], [2.288, 3.707, 16.79], [6.264, 4.64, 15.508], [4.579, 3.628, 15.721], [3.841, 8.736, 17.23], [6.105, 10.077, 19.055], [6.957, 10.396, 17.786], [10.39, 5.06, 14.663], [9.196, 5.459, 15.586], [7.428, 8.968, 17.436], [1.485, 7.782, 16.786]]}, "structure_after_r2SCAN": {"cell_angstrom": [10.5, 10.5, 30.0], "elements": "O Si O O Si Si O O O O O Si O Si O Si O O Si O O O O Si Si O Si O Si O Si O O O Si Si O O Si O O O Si O Si O Si Si Si O O O Si Si O O O Si O O O O O O O Si O O O O O O O O O Hf Hf O O O O O O O O Hf O O O O O O O Hf O O O O O O Hf Hf O O O O Hf O Hf Hf O O O Hf Hf O O O O Hf O O O Hf O Hf O O O Hf Hf Hf O Hf O Hf O Hf Hf Hf Hf O O Hf O O O O O P O P P O P O O Li O Li O O O P O P O O", "tags": "100000110010011000101101101111001010101110010001001100001110001000001010212211122222122112221212211112211111122111121221112122222222221111221111111111111111111111111111", "positions_angstrom": [[8.357, 9.565, 9.8], [5.124, 1.172, 6.399], [5.323, 3.706, 8.737], [8.865, 1.651, 6.102], [7.66, 2.62, 6.621], [10.136, 1.412, 7.072], [7.402, 2.018, 12.686], [3.705, 0.488, 10.499], [8.237, 4.099, 6.368], [4.528, 6.225, 8.743], [10.281, 9.294, 11.992], [8.641, 9.618, 8.229], [7.549, 8.554, 5.377], [3.322, 1.174, 11.923], [2.767, 2.642, 11.691], [0.167, 6.698, 8.763], [8.772, 8.165, 7.527], [3.753, 8.69, 9.204], [2.906, 9.966, 9.542], [9.89, 0.076, 7.95], [0.843, 3.564, 10.155], [4.782, 1.236, 12.677], [0.75, 8.021, 7.967], [9.7, 7.81, 11.627], [0.922, 10.272, 11.389], [2.434, 0.303, 8.263], [7.222, 8.916, 10.78], [8.081, 7.901, 11.698], [2.098, 3.948, 11.081], [3.254, 4.562, 10.144], [5.025, 7.752, 8.788], [9.002, 6.321, 5.559], [6.12, 1.868, 10.462], [10.246, 2.674, 8.101], [8.892, 2.594, 12.322], [6.013, 2.256, 8.934], [9.994, 1.77, 13.272], [3.163, 4.462, 7.34], [10.366, 2.372, 9.773], [1.366, 4.911, 12.186], [6.605, 10.1, 11.691], [3.552, 1.296, 6.019], [1.809, 5.321, 7.038], [2.039, 0.303, 12.481], [9.44, 5.14, 6.587], [1.423, 5.681, 8.59], [2.34, 0.419, 6.653], [10.468, 5.181, 12.939], [8.935, 7.883, 5.918], [7.305, 10.165, 7.504], [1.693, 9.302, 10.363], [9.246, 4.169, 12.562], [4.047, 4.688, 8.732], [1.264, 8.144, 6.418], [5.156, 1.198, 8.037], [0.493, 4.634, 6.317], [6.154, 8.065, 9.921], [6.228, 1.168, 11.908], [9.022, 2.443, 10.7], [9.471, 5.82, 8.065], [0.996, 1.225, 6.247], [10.416, 8.448, 5.514], [10.12, 6.743, 12.753], [2.024, 6.709, 6.171], [6.22, 2.295, 5.909], [6.49, 9.203, 6.456], [7.465, 2.416, 8.225], [5.609, 8.139, 7.312], [10.207, 7.172, 10.22], [2.268, 9.375, 6.13], [0.482, 0.994, 10.396], [5.518, 10.246, 5.722], [4.593, 5.296, 24.336], [8.171, 6.49, 19.131], [7.078, 10.545, 22.568], [8.552, 3.545, 23.955], [7.067, 8.273, 19.167], [5.598, 6.832, 18.946], [1.033, 5.837, 17.61], [1.828, 3.542, 22.569], [4.595, 8.794, 24.332], [7.075, 3.546, 22.572], [9.8, 3.554, 22.368], [4.596, 1.795, 24.333], [4.122, 1.492, 18.412], [5.963, 5.296, 22.862], [4.553, 10.547, 22.375], [2.185, 3.464, 19.137], [5.638, 1.974, 20.7], [1.828, 7.042, 22.571], [2.153, 1.79, 24.383], [9.848, 1.797, 24.321], [6.887, 3.672, 17.33], [0.714, 5.292, 22.854], [0.691, 8.745, 20.747], [7.407, 8.796, 24.384], [2.152, 5.29, 24.384], [0.488, 1.739, 20.736], [3.269, 9.291, 20.232], [5.707, 8.767, 20.682], [10.49, 3.525, 20.021], [0.717, 8.791, 22.852], [4.549, 7.047, 22.377], [0.318, 5.414, 20.624], [10.428, 7.978, 18.295], [9.513, 10.433, 14.939], [8.778, 2.926, 17.363], [3.728, 6.407, 16.554], [5.216, 2.463, 17.09], [0.718, 1.791, 22.851], [7.408, 1.794, 24.382], [2.804, 3.729, 14.014], [4.76, 4.054, 18.504], [1.569, 10.53, 20.246], [4.011, 3.282, 20.365], [2.153, 8.793, 24.383], [1.489, 0.313, 18.332], [7.077, 7.045, 22.573], [1.83, 10.542, 22.566], [9.852, 7.304, 20.252], [2.935, 7.358, 18.572], [3.381, 5.45, 20.232], [9.846, 5.297, 24.328], [6.81, 4.973, 19.091], [9.848, 8.793, 24.324], [8.554, 7.043, 23.956], [4.548, 3.55, 22.378], [9.8, 7.046, 22.367], [7.406, 5.295, 24.386], [3.298, 3.541, 23.962], [8.554, 10.543, 23.953], [5.965, 1.794, 22.861], [9.804, 10.546, 22.367], [3.3, 10.541, 23.959], [8.459, 8.677, 20.405], [2.953, 5.202, 18.224], [3.094, 1.436, 20.68], [4.134, 7.369, 20.313], [3.3, 7.041, 23.962], [5.966, 8.795, 22.861], [4.726, 10.761, 20.16], [5.959, 4.936, 20.781], [8.575, 3.749, 19.351], [1.87, 1.947, 17.393], [8.915, 2.358, 15.415], [9.269, 4.847, 16.755], [6.391, 0.868, 16.536], [8.424, 0.972, 17.943], [10.627, 2.781, 18.059], [3.304, 7.779, 17.079], [8.046, 5.977, 14.884], [9.953, 1.352, 14.84], [0.584, 7.212, 17.192], [0.788, 1.63, 15.568], [3.396, 3.448, 15.304], [3.527, 1.94, 15.851], [10.005, 7.109, 16.006], [8.899, 8.919, 15.68], [2.571, 3.941, 16.566], [6.428, 4.996, 15.32], [4.883, 3.88, 15.544], [4.12, 8.977, 16.916], [6.368, 10.334, 18.826], [7.234, 10.61, 17.56], [10.489, 5.094, 14.604], [9.358, 5.674, 15.514], [7.659, 9.165, 17.218], [1.758, 8.016, 16.518]]}, "run_times": ["melt and quench of 2 cells with the learned potential PET-MAD, 64 runs (168 atoms): 2,181 to 4,657 s each on 4 vCPUs (AMD EPYC, Intel Xeon).", "r²SCAN relaxation, 128 runs (168 atoms): 106 to 568 s each on 16 vCPUs (AMD EPYC, Intel Xeon).", "HSE06 single point, 4 runs (168 atoms): 390 to 736 s each on 16 vCPUs (AMD EPYC, Intel Xeon)."]}